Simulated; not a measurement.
{"film": "amorphous Ga–Zn oxide (Ga:Zn = 1:5)", "defect": "one added H", "series": "Added H atoms in amorphous Ga–Zn oxide (Ga:Zn = 1:5), from site to site", "method": "Plane-wave PAW DFT in our DFT code, at the one k-point (¼, ¼, ¼) and at the film's own fixed lattice. r²SCAN found the structures, with the middle of a smooth cutoff at 330 eV in the searches and then at 540 eV. HSE06, DD-PBE0 and HISS are single points at those structures, at 510 eV. DD-PBE0 has 1/ε∞ = 0.288 of exact exchange, by the film's calculated ε∞, and HISS is a double range-separated hybrid. An even number of electrons was relaxed without spin, and then tested for a lower magnetic state in r²SCAN, but in the hybrids only at saddles with a narrow gap. \"HSE06, relaxed\" is no single point, but has each structure converged again in HSE06. At each charge DFT relaxed starting structures about the site, and for a full shell that stayed there a learned potential proposed more. The lowest form at the site was taken, which needn't be the lowest in the cell. Where hops were searched, it then settled, step by step, into any lower minimum that it reaches with its electrons kept, either over less than 0.2 eV or, if that minimum is no hop away, by a way no higher than its lowest hop. Values are for the settled form unless they say otherwise. H was searched throughout one sphere, of radius 3.5 Å about an O, so its forms lie at different places. At +1 it's a hydroxyl. At −1 it was searched as H⁻ on metal, and separately as a hydroxyl beside two electrons that metals trap within 4.2 Å of the H, and a level takes the lower of those in each method unless it says otherwise. That second search mostly began by drawing two metals together as the O between them made way. It had no learned potential, hops or settling, so how fast its form arises is unknown, and charge 0 wasn't started from it. A hop moves an O or H by over 1.5 Å to another site, or changes what an H is bonded to. It keeps any trapped electrons at every minimum and saddle on its way, and in r²SCAN has a barrier back of at least 0.15 eV. Its barrier is r²SCAN's highest saddle over the start, with no zero-point energy or correction for images. Where it has several, those within 0.1 eV of that one were tested too, and some lower ones, as where its prefactor is large. Its rate adds the waiting time over any of them that lengthens the wait by a quarter or more in some method. An untested one may still be the slowest. A rate is along that one way, and counts no time in any minimum but the start. A hop's end may fall further. A single hop may be undone, so these aren't the activation energies of diffusion. Climbing-image nudged elastic bands (NEBs) ran towards the likeliest neighbouring minima. A saddle was sought at each hump, and any that converged was relaxed down both sides, until saddles, or NEBs with no hump, joined the two ends, or a few rounds had run. The lowest hops found are given, with each sort of end in turn. Rates are from harmonic transition-state theory with quantum modes and no thermal expansion, times Skodje and Truhlar's tunnelling factor for a parabolic barrier. A prefactor is one saddle's rate divided by exp(−barrier/kT), so it includes the zero-point energy, which the barrier leaves out. Every method's rate has r²SCAN's prefactor, in which any other mode within 15 cm⁻¹ of zero counts as 15. The modes are the whole cell's, at the lower cutoff. Structures and charges are r²SCAN's. In, Ga and Zn count as bonded to O within 2.65, 2.35 and 2.5 Å, and to H within 2.45, 2.2 and 2.25. A bond to O is broken or made if it passes that by 0.15 Å on both sides. Coordinates are in Å from the O, the vacant site, the H or the middle of two H.", "film's_making": "The film is modelled by 7 cubic, periodic and stoichiometric cells of 150 atoms, with no surface and no hydrogen of their own. A learned potential cooled each from a melt, at 30 K/ps from 1,900 to 700 K, at no pressure. Most compositions were cooled more slowly, but those like this one then tend to crystallise. 1 more of this film's cells was dropped for beginning to crystallise. r²SCAN relaxed the cells to zero pressure, though a cube keeps a shear stress of about 1 GPa, and aged them: it put a vacancy (neutral, and +2) or a proton at each O, or a hydride beside each metal atom, relaxed, undid that and relaxed again, and kept any form that was over 0.04 eV lower with no O–O or metal–metal bond. A wider search can still find lower ones. A sputtered or ALD film isn't made so, and its structure may differ.", "known_errors": "At 34 sites r²SCAN's search was repeated with twice the effort and another seed. Of their 50 lowest barriers, 37 stayed within 0.05 eV. The rest moved by a median of 24%, and three several-fold, mostly as the defect began in another form. At the full cutoff and with opposite finite differences, 12 hops' r²SCAN prefactors moved by 0.08 of a decade (root mean square; 20%), but the harmonic approximation itself wasn't tested. Converged again in cells eight times as large, in r²SCAN at the lower cutoff, 61 barriers moved by 0.10 eV (root mean square; 12% of their mean), and most where the defect rearranges the film widely. Nine more had saddles whose filled level lay over r²SCAN's conduction edge or within 0.3 eV of it, and at least four of those ionised. Even with their electrons kept at the defect, the nine fell by 25% on average (17% in HSE06 at those structures), and two by over 75%. At the same structures, 31 r²SCAN barriers differed in VASP by 0.05 eV (root mean square; 6%). Against the RPA at the same structures, 36 barriers of defects with H were on average 12% lower in r²SCAN, and 7 to 8% in HSE06 and DD-PBE0, while HISS's scattered by 12%. For 24 of bare vacancies, the root mean square difference was 5% in HSE06 and DD-PBE0, 10% in r²SCAN and 14% in HISS. ", "lab_check": "We found no measurement of single hops in a film, or of H⁻'s, so only H⁺'s long-range diffusion was tested. For H⁺ in crystalline In₂O₃, HSE06's diffusivity at 450 °C was 6 times the measured one, within our bar of 30 times, but its activation energy was 44% (0.21 eV) too high, which misses our bar of 25%. In amorphous InGaZnO₄, HSE06's diffusivity (a geometric mean of eight cells) was off from four measured ones by a factor of 12 (from the logarithms' root mean square), within the bar of 30, being about 12 times too low at 100 °C and 19 times too high at 400. Its activation energy was 54% (0.44 eV) over the slope through those four, which misses the bar of 25%, and the other methods' were 46 to 68% over. The search was widened after the first comparison, in which HSE06 had a factor of 14 and 61%. The four are from one study, by way of a later paper's figure, of films rich in H whose ratio we took to be 1:1:1, and don't lie on one line: deuterium's slope up to 200 °C is 0.89 eV, and H's from 300 °C is 1.29. In crystalline ZnO, where we set no bar as measured slopes disagree, HSE06's diffusivity at 300 °C was about 85 times two measured ones, which traps may lower. Models of films' anneals and transistors' drift that were built on like calculations have missed their tests against measurements.", "cell": {"atoms": "Ga12 Zn60 O78", "side_Å": 12.43, "film's_density_g/cm³": 5.27}, "site": "cell 1, site 86, an O that was chosen at random, apart from its cell's others", "charges": [{"charge": "+1", "start": {"hydrogen_is": "a hydroxyl", "hydrogen": [{"nearest_O_Å": 0.972, "next_O_Å": 2.16, "between_those_O_Å": 3.09, "nearest_O's_metals": "Zn at 2.00 Å (4 O), Zn at 2.11 Å (4 O), Zn at 2.14 Å (4 O)", "Bader_charge_e": 0.57}]}, "search": "17 relaxations at neighbouring places, 29 NEBs and 35 saddles", "hops": [{"hop": "the proton moves to another O", "saddles_on_the_way": 1, "H_moves_Å": [2.46], "film's_change": {"furthest_move": "Zn by 1.21 Å", "move_over_0.5_Å": "3 Zn", "bonds_broken": "2 Zn–O", "bonds_made": "4 Zn–O"}, "saddle": {"its_unstable_mode_moves_most": "H", "hydrogen": [{"nearest_O_Å": 1.092, "next_O_Å": 1.47, "between_those_O_Å": 2.55, "nearest_O's_metals": "Ga at 1.91 Å (4 O), Zn at 1.93 Å (4 O), Zn at 2.39 Å (4 O)", "Bader_charge_e": 0.63}], "atoms_within_3.5_Å_of_the_moving_H_xyz": "H 0.00 0.00 0.00; O -0.51 -0.96 0.11; O 0.77 1.17 -0.47; Zn 0.11 -1.39 -1.67; Zn -0.71 0.09 2.25; Zn 2.50 0.49 -1.08; Zn -0.03 1.64 -2.26; O -1.51 1.70 1.72; O -1.81 1.72 -1.42; Ga -1.47 -2.39 0.94; Ga -1.53 2.59 0.15; O 0.79 -0.95 2.85; O -0.06 -0.10 -3.14; Zn 1.47 2.69 0.71; Zn 2.35 -0.09 2.11; O 2.12 -1.34 -1.94; O 1.49 1.62 2.33; O 3.31 -0.42 0.45", "imaginary_wavenumber_cm⁻¹": 266}, "end": {"hydrogen_is": "a hydroxyl", "hydrogen": [{"nearest_O_Å": 0.972, "next_O_Å": 2.36, "between_those_O_Å": 3.12, "nearest_O's_metals": "Ga at 1.96 Å (4 O), Zn at 1.96 Å (4 O), Zn at 2.19 Å (5 O)", "Bader_charge_e": 0.6}]}, "end_over_the_start_eV": {"r²SCAN": 0.25, "HSE06": 0.28, "DD-PBE0": 0.27, "HISS": 0.3, "HSE06, relaxed": 0.28}, "barrier_eV": {"r²SCAN": 0.87, "HSE06": 0.94, "DD-PBE0": 0.97, "HISS": 1.09, "HSE06, relaxed": 0.93}, "barrier's_range_across_methods": {"eV": 0.22, "percent_of_their_mean": 23}, "repeats": [{"method": "r²SCAN in VASP 6.6.1, with its usual PAW potentials (In_d, Ga_d, Zn, O and H), at 600 eV and at the same k-point and structures. Where a filled level lies within 0.5 eV of the conduction edge, the lower of a singlet and a triplet is taken. A charged cell's PBEsol start warns of BRMIX, as it begins from neutral atoms.", "barrier_eV": 0.82}], "zero-point_change_eV": -0.14, "rates": {"100 °C": {"prefactor_THz": 720.0, "log10_of_the_rate_per_second": {"r²SCAN": 3.1, "HSE06": 2.2, "DD-PBE0": 1.7, "HISS": 0.1, "HSE06, relaxed": 2.2}, "range_in_decades": 2.9, "H's_rate_over_D's": 2.6}, "250 °C": {"prefactor_THz": 250.0, "log10_of_the_rate_per_second": {"r²SCAN": 6.0, "HSE06": 5.4, "DD-PBE0": 5.0, "HISS": 3.9, "HSE06, relaxed": 5.4}, "range_in_decades": 2.1, "H's_rate_over_D's": 2.0}, "400 °C": {"prefactor_THz": 150.0, "log10_of_the_rate_per_second": {"r²SCAN": 7.6, "HSE06": 7.2, "DD-PBE0": 6.9, "HISS": 6.0, "HSE06, relaxed": 7.2}, "range_in_decades": 1.6, "H's_rate_over_D's": 1.7}}}, {"hop": "the proton moves to another O", "saddles_on_the_way": 2, "H_moves_Å": [3.48], "film's_change": {"furthest_move": "Zn by 0.80 Å", "move_over_0.5_Å": "1 Zn and 1 O", "bonds_broken": "1 Zn–O", "bonds_made": "2 Zn–O"}, "saddle": {"its_unstable_mode_moves_most": "H", "hydrogen": [{"nearest_O_Å": 1.206, "next_O_Å": 1.24, "between_those_O_Å": 2.37, "nearest_O's_metals": "Zn at 1.94 Å (4 O), Zn at 1.94 Å (5 O), Zn at 2.02 Å (4 O)", "Bader_charge_e": 0.59}], "atoms_within_3.5_Å_of_the_moving_H_xyz": "H 0.00 0.00 0.00; O 1.14 -0.29 -0.25; O -1.11 -0.28 0.47; Zn 0.06 -1.87 0.41; Zn -0.53 1.54 -1.86; Zn 2.12 0.70 1.10; Zn -0.98 0.75 2.21; Zn -2.61 -0.39 -0.80; Zn 1.82 -0.82 -1.99; O 0.82 1.50 2.31; O -0.44 2.89 -0.30; O 0.60 0.69 -3.07; O -2.47 1.41 -1.52; O 0.69 -2.67 2.03; Zn 0.41 3.15 1.47", "imaginary_wavenumber_cm⁻¹": 996}, "end": {"hydrogen_is": "a hydroxyl", "hydrogen": [{"nearest_O_Å": 0.978, "next_O_Å": 2.0, "between_those_O_Å": 2.69, "nearest_O's_metals": "Zn at 1.98 Å (5 O), Zn at 2.01 Å (4 O), Zn at 2.10 Å (4 O)", "Bader_charge_e": 0.57}]}, "end_over_the_start_eV": {"r²SCAN": 0.7, "HSE06": 0.68, "DD-PBE0": 0.66, "HISS": 0.62, "HSE06, relaxed": 0.68}, "barrier_eV": {"r²SCAN": 0.93, "HSE06": 0.91, "DD-PBE0": 0.92, "HISS": 0.94, "HSE06, relaxed": 0.91}, "barrier's_range_across_methods": {"eV": 0.03, "percent_of_their_mean": 3}, "zero-point_change_eV": -0.09, "rates": {"100 °C": {"prefactor_THz": 400.0, "log10_of_the_rate_per_second": {"r²SCAN": 2.0, "HSE06": 2.3, "DD-PBE0": 2.2, "HISS": 1.9, "HSE06, relaxed": 2.3}, "range_in_decades": 0.4, "H's_rate_over_D's": 4.9}, "250 °C": {"prefactor_THz": 130.0, "log10_of_the_rate_per_second": {"r²SCAN": 5.1, "HSE06": 5.3, "DD-PBE0": 5.3, "HISS": 5.0, "HSE06, relaxed": 5.3}, "range_in_decades": 0.3, "H's_rate_over_D's": 3.1}, "400 °C": {"prefactor_THz": 73.0, "log10_of_the_rate_per_second": {"r²SCAN": 6.9, "HSE06": 7.0, "DD-PBE0": 7.0, "HISS": 6.8, "HSE06, relaxed": 7.0}, "range_in_decades": 0.2, "H's_rate_over_D's": 2.5}}}, {"hop": "the proton moves to another O", "saddles_on_the_way": 1, "H_moves_Å": [2.56], "film's_change": {"furthest_move": "O by 0.75 Å", "move_over_0.5_Å": "5 O, 1 Zn and 1 Ga", "bonds_broken": "2 Zn–O", "bonds_made": "2 Ga–O and 3 Zn–O"}, "saddle": {"its_unstable_mode_moves_most": "H", "hydrogen": [{"nearest_O_Å": 1.164, "next_O_Å": 1.31, "between_those_O_Å": 2.42, "nearest_O's_metals": "Ga at 1.85 Å (4 O), Zn at 2.04 Å (4 O), Zn at 2.10 Å (4 O)", "Bader_charge_e": 0.6}], "atoms_within_3.5_Å_of_the_moving_H_xyz": "H 0.00 0.00 0.00; O 0.58 0.20 0.99; O -0.26 0.14 -1.28; Zn 0.58 1.85 -0.30; Zn 1.16 -1.75 1.02; Zn 1.28 -0.84 -2.05; O -2.46 0.20 0.85; Ga -2.37 1.05 -0.76; Zn -2.04 -1.64 0.71; Ga 0.29 0.93 2.67; O 2.13 -1.89 -0.64; O -1.25 2.55 -0.70; O -0.48 -2.41 1.66; O 2.45 2.28 -0.29; O -1.98 -2.65 -0.94; Zn -1.17 0.24 -3.27", "imaginary_wavenumber_cm⁻¹": 950}, "end": {"hydrogen_is": "a hydroxyl", "hydrogen": [{"nearest_O_Å": 1.002, "next_O_Å": 1.71, "between_those_O_Å": 2.71, "nearest_O's_metals": "Ga at 1.88 Å (4 O), Zn at 2.08 Å (4 O), Zn at 2.10 Å (4 O)", "Bader_charge_e": 0.62}]}, "end_over_the_start_eV": {"r²SCAN": 0.35, "HSE06": 0.43, "DD-PBE0": 0.49, "HISS": 0.68, "HSE06, relaxed": 0.43}, "barrier's_range_across_methods": {"eV": 0.35, "percent_of_their_mean": 30}, "zero-point_change_eV": -0.18, "rates": {"100 °C": {"prefactor_THz": 27000.0, "log10_of_the_rate_per_second": {"r²SCAN": 2.5, "DD-PBE0": 0.2, "HISS": -2.2}, "range_in_decades": 4.7, "H's_rate_over_D's": 5.1}, "250 °C": {"prefactor_THz": 5500.0, "log10_of_the_rate_per_second": {"r²SCAN": 5.8, "HSE06": 4.9, "DD-PBE0": 4.2, "HISS": 2.5, "HSE06, relaxed": 4.9}, "range_in_decades": 3.4, "H's_rate_over_D's": 3.1}, "400 °C": {"prefactor_THz": 2500.0, "log10_of_the_rate_per_second": {"r²SCAN": 7.7, "HSE06": 7.0, "DD-PBE0": 6.4, "HISS": 5.1, "HSE06, relaxed": 7.0}, "range_in_decades": 2.6, "H's_rate_over_D's": 2.5}}, "notes": ["Its prefactor is unusually large, as the modes are much softer at the saddle. The harmonic rate may be too high."]}]}, {"charge": "−1", "start": {"hydrogen_is": "H on metal", "hydrogen": [{"nearest_O_Å": 2.554, "its_metals": "Zn at 1.68 Å (3 O), Zn at 2.01 Å (4 O), Zn at 2.16 Å (4 O)", "Bader_charge_e": -0.46}]}, "search": "22 relaxations at neighbouring places, 14 NEBs and 23 saddles", "ionising": "It can give electrons to the conduction band, as it becomes a hydroxyl. In r²SCAN the lowest such way found has its top 1.21 eV over the start. That is only an upper bound, and has no rate, since the band lies well over its true edge at this k-point.", "hops": [{"hop": "H moves among the metals", "saddles_on_the_way": 2, "H_moves_Å": [2.29], "film's_change": {"furthest_move": "Ga by 0.82 Å", "move_over_0.5_Å": "1 Ga, 2 Zn and 1 O", "bonds_broken": "1 Ga–O and 1 Zn–O", "bonds_made": "2 Zn–O"}, "saddle": {"its_unstable_mode_moves_most": "H", "hydrogen": [{"nearest_O_Å": 2.551, "its_metals": "Ga at 1.91 Å (4 O), Zn at 2.01 Å (3 O)", "Bader_charge_e": -0.48}], "imaginary_wavenumber_cm⁻¹": 221}, "end": {"hydrogen_is": "H on metal", "hydrogen": [{"nearest_O_Å": 2.504, "its_metals": "Ga at 1.56 Å (3 O)", "Bader_charge_e": -0.4}]}, "end_over_the_start_eV": {"r²SCAN": 0.4, "HSE06": 0.44, "DD-PBE0": 0.44, "HISS": 0.44, "HSE06, relaxed": 0.44}, "barrier_eV": {"r²SCAN": 0.91, "HSE06": 0.95, "DD-PBE0": 0.98, "HISS": 1.1, "HSE06, relaxed": 0.96}, "barrier's_range_across_methods": {"eV": 0.18, "percent_of_their_mean": 19}, "repeats": [{"method": "r²SCAN in VASP 6.6.1, with its usual PAW potentials (In_d, Ga_d, Zn, O and H), at 600 eV and at the same k-point and structures. Where a filled level lies within 0.5 eV of the conduction edge, the lower of a singlet and a triplet is taken. A charged cell's PBEsol start warns of BRMIX, as it begins from neutral atoms.", "barrier_eV": 0.9}], "zero-point_change_eV": -0.06, "rates": {"100 °C": {"prefactor_THz": 12.0, "log10_of_the_rate_per_second": {"r²SCAN": 0.7, "HSE06": 0.2, "DD-PBE0": -0.1, "HISS": -1.8, "HSE06, relaxed": 0.2}, "range_in_decades": 2.5, "H's_rate_over_D's": 1.4}, "250 °C": {"prefactor_THz": 8.2, "log10_of_the_rate_per_second": {"r²SCAN": 4.1, "HSE06": 3.7, "DD-PBE0": 3.5, "HISS": 2.3, "HSE06, relaxed": 3.7}, "range_in_decades": 1.8, "H's_rate_over_D's": 1.3}, "400 °C": {"prefactor_THz": 6.9, "log10_of_the_rate_per_second": {"r²SCAN": 6.0, "HSE06": 5.7, "DD-PBE0": 5.5, "HISS": 4.6, "HSE06, relaxed": 5.7}, "range_in_decades": 1.4}}}, {"hop": "H moves among the metals", "saddles_on_the_way": 1, "H_moves_Å": [3.8], "film's_change": {"furthest_move": "O by 0.67 Å", "move_over_0.5_Å": "1 O"}, "saddle": {"its_unstable_mode_moves_most": "H", "hydrogen": [{"nearest_O_Å": 2.074, "its_metals": "Zn at 1.59 Å (4 O), Ga at 1.65 Å (4 O), Zn at 1.99 Å (4 O)", "Bader_charge_e": -0.46}], "atoms_within_3.5_Å_of_the_moving_H_xyz": "H 0.00 0.00 0.00; Zn 0.07 -1.24 -1.00; Ga -1.37 0.73 0.57; Zn 1.73 0.64 0.74; O 0.10 1.31 1.60; O 2.01 -1.06 -0.23; O -2.12 -0.35 -0.90; O 0.45 -0.27 -2.58; O -2.49 -0.19 1.73; O -2.13 2.41 0.34; O 2.25 2.39 -0.06; O -0.42 -3.10 -1.07; Zn 1.99 -2.34 1.25", "imaginary_wavenumber_cm⁻¹": 470}, "end": {"hydrogen_is": "H on metal", "hydrogen": [{"nearest_O_Å": 2.476, "its_metals": "Ga at 1.69 Å (4 O)", "Bader_charge_e": -0.48}]}, "end_over_the_start_eV": {"r²SCAN": 0.57, "HSE06": 0.58, "DD-PBE0": 0.59, "HISS": 0.63, "HSE06, relaxed": 0.58}, "barrier_eV": {"r²SCAN": 1.04, "HSE06": 1.08, "DD-PBE0": 1.1, "HISS": 1.15, "HSE06, relaxed": 1.08}, "barrier's_range_across_methods": {"eV": 0.11, "percent_of_their_mean": 10}, "zero-point_change_eV": 0.03, "rates": {"100 °C": {"log10_of_the_rate_per_second": {"r²SCAN": -1.9, "HSE06": -2.5, "DD-PBE0": -2.8, "HISS": -3.4, "HSE06, relaxed": -2.5}, "range_in_decades": 1.5, "H's_rate_over_D's": 0.9}, "250 °C": {"prefactor_THz": 1.7, "log10_of_the_rate_per_second": {"r²SCAN": 2.2, "HSE06": 1.9, "DD-PBE0": 1.6, "HSE06, relaxed": 1.8}, "range_in_decades": 1.1, "H's_rate_over_D's": 1.0}, "400 °C": {"prefactor_THz": 2.1, "log10_of_the_rate_per_second": {"r²SCAN": 4.6, "HSE06": 4.3, "DD-PBE0": 4.1, "HISS": 3.7, "HSE06, relaxed": 4.2}, "range_in_decades": 0.8, "H's_rate_over_D's": 1.1}}}]}], "note_on_the_runs": "A run of rough relaxations has up to four, with the time of all and the steps of the longest.", "run_times": ["rough r²SCAN relaxations of a search, in our DFT code, 11 runs (151 atoms): 78 to 656 s each on 4 vCPUs (AMD EPYC, Intel Xeon).", "rough r²SCAN bands, with their saddles and descents, in our DFT code, 43 runs (151 atoms): 366 to 11,350 s each on 4 vCPUs (AMD EPYC, Intel Xeon).", "r²SCAN saddle search and single point, in our DFT code, 6 runs (151 atoms): 269 to 570 s each on 8 vCPUs (AMD EPYC, Intel Xeon).", "single points in HSE06, DD-PBE0, HISS, with the search for lower states, in our DFT code, 10 runs (151 atoms): 36 to 61 s each on one H100.", "HSE06 saddle search and single point, in our DFT code, 5 runs (151 atoms): 22 to 42 s each on one H100.", "r²SCAN relaxation and single point, in our DFT code, 5 runs (151 atoms): 233 to 386 s each on 8 vCPUs (AMD EPYC, Intel Xeon).", "HSE06 relaxation and single point, in our DFT code, 5 runs (151 atoms): 20 to 41 s each on one H100.", "the whole cell's rough r²SCAN force constants, by finite differences, in our DFT code, 7 runs (151 atoms): 143 to 186 s each on one H100."]}